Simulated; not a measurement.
{"formula": "PaNbMoO6", "space_group": "P-31c", "property": "effective masses", "method": {"name": "r²SCAN+U without spin–orbit coupling or phonons, as the bare bands' conductivity masses, averaged over each edge's carriers at 300 K", "program": "The DFT code and BoltzTraP2 26.3.1", "known_error": "We have no test on magnets or on bands as narrow as its electrons', whose masses depend strongly on the functional and the U, and whose real carriers often hop as small polarons."}, "notes": ["A carrier's mass is the harmonic mean over directions.", "The distance to the next band is the least at one k-point, among the states within 0.1 eV of the edge.", "The masses are averaged over magnetic domains.", "The moments are held in their order, which a real crystal may have lost at 300 K. Another order, even of nearly the same energy, can halve or double a heavy mass.", "These masses can depend strongly on the U, and with the same U two codes differed by a quarter in one of our tests. Real carriers in such a crystal may hop as small polarons, which are left out.", "In reality an actinide's 5f bands are much changed by spin–orbit coupling and by correlation, which are left out, so the figures for any edge that is made of them are only a rough guide.", "The remaining notes are on the crystal's structure and ground state.", "Few compounds of Pa have been made, so a missing competing phase is likelier than usual.", "The gap in r²SCAN+U may be too narrow, but a U on Mo or W can also open a gap in a crystal that is really a metal.", "r²SCAN+U can choose the wrong magnetic order, or give one to a crystal that really has none."], "caution": "Some of these results are doubtful; see the notes after them.", "structure": {"cell": {"a": 5.512, "c": 8.844}, "sites": [["Pa", "2c", "1/3", "2/3", 0.25], ["Nb", "2d", "2/3", "1/3", 0.25], ["Mo", "2b", 0, 0, 0], ["O", "12i", 0.0225, 0.3467, 0.6286]], "relaxed_in": "r²SCAN+U (U = 2.7 eV on Mo)", "starting_structure": "a calculated one from the Alexandria database"}, "values": {"electron_mass_mₑ": 3.3, "electron_masses_by_direction_mₑ": {"in the ab plane": 3.8, "along c": 2.7}, "electron_density_of_states_mass_mₑ": 3.1, "effective_density_of_conduction_states_at_300_K_per_cm3": 1.4e+20, "distance_to_the_next_conduction_band_of_its_spin_eV": 0.14, "hole_mass_mₑ": 2.2, "hole_masses_by_direction_mₑ": {"in the ab plane": 2.3, "along c": 2.1}, "hole_density_of_states_mass_mₑ": 2.9, "effective_density_of_valence_states_at_300_K_per_cm3": 1.2e+20, "distance_to_the_next_valence_band_of_its_spin_eV": 0.18}, "ground_state": {"method": "r²SCAN+U", "program": "dft", "energy_above_hull_meV_per_atom": 181, "magnetic_order": "antiferromagnetic"}, "notes_on_the_results": {"notes": ["The gap of these bands, 0.23 eV, is well under HSE06's, 1.12, but HSE06 can overstate the gaps of such compounds, so either may be the nearer.", "The real crystal may be a metal, without these band edges.", "The magnetic cell is twice as large as the crystal's primitive cell. That folds the bands, so the next band can be the same one, brought from another wavevector.", "The remaining notes are on the crystal's structure and ground state.", "The lowest calculated mixture of competing phases rests on the fitted energy of Mo, with which that metal's compounds are usually off by 0.1 eV for each of its atoms, and seldom by over 0.3. Alloys and other metal-rich compounds of Mo are left out in r²SCAN+U, and one of them might lower the mixture.", "In its magnetic order, a distortion strains the crystal by up to 1.0% and shifts atoms by up to 0.06 Å, which is averaged out in the structure that is given.", "The ground state's band edges weren't searched for again with spin–orbit coupling, so its gap with that may be too wide."]}, "run_times": {"this_property": ["r²SCAN+U single point with band energies, 5 runs (36 atoms, 300 k-points, spin-polarised): from 3.2 min (bands at 44 k-points) to 8.7 min (bands at 320 k-points) on 16 vCPUs (AMD EPYC), summing to 31 min.", "BoltzTraP2, band interpolation and Boltzmann transport (36 atoms, 16 bands, 554 irreducible k-points): 7 s on 4 vCPUs (AMD EPYC).", "Together these used 8.2 vCPU-hours."]}}